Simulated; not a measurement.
{"formula": "TlFeF6", "space_group": "P-31c", "property": "effective masses", "method": {"name": "r²SCAN+U without spin–orbit coupling or phonons, as the bare bands' conductivity masses, averaged over each edge's carriers at 300 K", "program": "The DFT code and BoltzTraP2 26.3.1"}, "notes": ["A carrier's mass is the harmonic mean over directions.", "The distance to the next band is the least at one k-point, among the states within 0.1 eV of the edge.", "The masses are averaged over magnetic domains.", "The moments are held in their order, which a real crystal may have lost at 300 K. Another order, even of nearly the same energy, can halve or double a heavy mass.", "These masses can depend strongly on the U, and with the same U two codes differed by a quarter in one of our tests. Real carriers in such a crystal may hop as small polarons, which are left out.", "The remaining notes are on the crystal's structure and ground state.", "In our tests on five chlorides and bromides, the gap in r²SCAN with a U was up to 1.5 eV too narrow. We have tested no fluoride, whose gap may be several eV too narrow.", "r²SCAN+U can choose the wrong magnetic order, or give one to a crystal that really has none."], "caution": "Some of these results are doubtful; see the notes after them.", "structure": {"cell": {"a": 5.115, "c": 9.698}, "sites": [["Tl", "2b", 0, 0, 0], ["Fe", "2c", "1/3", "2/3", 0.25], ["F", "12i", 0.0304, 0.3564, 0.1326]], "relaxed_in": "r²SCAN+U (U = 2.5 eV on Fe)", "starting_structure": "a calculated one from the Alexandria database"}, "values": {"electron_mass_mₑ": 0.79, "electron_masses_by_direction_mₑ": {"in the ab plane": 0.87, "along c": 0.66}, "electron_density_of_states_mass_mₑ": 0.75, "effective_density_of_conduction_states_at_300_K_per_cm3": 1.6e+19, "distance_to_the_next_conduction_band_of_its_spin_eV": 0.31, "hole_mass_mₑ": 3.6, "hole_masses_by_direction_mₑ": {"in the ab plane": 4.7, "along c": 2.5}, "hole_density_of_states_mass_mₑ": 6.5, "effective_density_of_valence_states_at_300_K_per_cm3": 4.1e+20, "distance_to_the_next_valence_band_of_its_spin_eV": 0.01}, "ground_state": {"method": "r²SCAN+U", "program": "dft", "energy_above_hull_meV_per_atom": 29, "magnetic_order": "antiferromagnetic"}, "notes_on_the_results": {"notes": ["The magnetic cell is twice as large as the crystal's primitive cell. That folds the bands, so the next band can be the same one, brought from another wavevector."], "on_the_method": {"known_error": "We have no test on magnets or on bands as narrow as its holes', whose masses depend strongly on the functional and the U, and whose real carriers often hop as small polarons."}}, "run_times": {"this_property": ["r²SCAN+U single point with band energies, 7 runs (32 atoms, 128 k-points, spin-polarised): from 41 s (bands at 46 k-points) to 3.0 min (bands at 260 k-points) on 16 vCPUs (Intel Xeon), summing to 14 min.", "BoltzTraP2, band interpolation and Boltzmann transport (32 atoms, 16 bands, 514 irreducible k-points): 12 s on 4 vCPUs (Intel Xeon).", "Together these used 3.7 vCPU-hours."]}}